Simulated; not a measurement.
{"formula": "ZrBeSi", "space_group": "P6_3/mmc", "property": "plasma frequency and Fermi velocity", "method": {"name": "r²SCAN", "program": "The DFT code and BoltzTraP2 26.3.1", "known_error": "In our tests on 28 metals, its plasma frequencies missed the measured ones by 13% in the median and were mostly too high, most of all in the magnets Fe and FeSn, at 1.7 and 2.6 times the measured."}, "notes": ["BoltzTraP2 interpolated the bands from 8208 irreducible k-points. The sums over the Fermi surface are at 300 K, without spin–orbit coupling. The plasma frequency is Drude's, unscreened. All electrons are taken to have one mean free path λ, which isn't calculated. Correlations that make electrons heavier are left out."], "values": {"plasma_frequency_eV": 2.62, "rms_fermi_velocity_1e5_m_per_s": 5.49, "resistivity_times_mean_free_path_1e-16_ohm_m2": 42.4, "lowest_plasma_frequency_eV": 2.58, "highest_plasma_frequency_eV": 2.7, "resistivity_times_mean_free_path_along_best_axis_1e-16_ohm_m2": 39.6, "resistivity_times_mean_free_path_along_worst_axis_1e-16_ohm_m2": 43.9}, "structure": {"cell": {"a": 3.729, "c": 7.238}, "sites": [["Zr", "2a", 0, 0, 0], ["Be", "2c", "1/3", "2/3", 0.25], ["Si", "2d", "1/3", "2/3", 0.75]], "relaxed_in": "r²SCAN", "starting_structure": "a calculated one from the Materials Project"}, "ground_state": {"method": "r²SCAN", "program": "dft", "energy_above_hull_meV_per_atom": 0, "magnetic_order": "none"}, "notes_on_the_results": {"notes": ["The plasma frequency is 2.58 eV in the ab plane and 2.70 along c, with a root mean square of 2.62. On their own k-mesh, these sums have 0.13 states per eV and atom at the Fermi level.", "The resistivity times λ is 43.9 × 10⁻¹⁶ Ω m² in the ab plane and 39.6 along c, with a harmonic mean of 42.4."]}, "run_times": {"this_property": ["r²SCAN single point with band energies, 7 runs (6 atoms, 726 k-points): from 11 s (bands at 80 k-points) to 18 s (bands at 320 k-points) on 4 vCPUs (AMD EPYC), summing to 1.9 min.", "r²SCAN single point with band energies, 6 runs (6 atoms, 726 k-points): from 6 s (bands at 455 k-points) to 16 s (bands at 2,736 k-points) on 16 vCPUs (AMD EPYC), summing to 77 s.", "BoltzTraP2, band interpolation and Boltzmann transport, 5 runs (6 atoms, 5 bands): from 7 s (80 irreducible k-points) to 66 s (2,925 irreducible k-points) on 4 vCPUs (Intel Xeon), summing to 1.8 min.", "BoltzTraP2, band interpolation and Boltzmann transport (6 atoms, 5 bands, 8,208 irreducible k-points): 7.8 min on 32 vCPUs (AMD EPYC).", "Together these used 4.7 vCPU-hours."]}}